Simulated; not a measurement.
{"formula": "Tl5BrCl4", "space_group": "R-3m", "property": "band gap", "method": {"name": "HSE06, without phonons or spin–orbit coupling, but for the values that name the coupling", "program": "dft", "known_error": "In our tests on ten halides of Tl or Pb, HSE06 without spin–orbit coupling missed the measured gap by 0.3 eV on average, either way."}, "notes": ["The change that spin–orbit coupling makes to the gap is from HSE06 made self-consistent with it.", "In our tests on five halides of Tl or Pb, HSE06's gap with the coupling was 0.4 to 1.0 eV narrower than the measured one.", "Coordinates of k are in the reciprocal axes of the conventional cell."], "values": {"band_gap_eV": 2.91, "gap_type": "direct", "valence_top_at": "zone-boundary point k = (0, 0, 1.5)", "conduction_bottom_at": "zone-boundary point k = (0, 0, 1.5)", "least_direct_gap_eV": 2.91, "band_gap_with_spin_orbit_eV": 2.69, "least_direct_gap_with_spin_orbit_eV": 2.69}, "structure": {"cell": {"a": 4.539, "c": 55.286}, "sites": [["Tl", "3a", 0, 0, 0], ["Tl", "6c", 0, 0, 0.2027], ["Tl", "6c", 0, 0, 0.3987], ["Br", "3b", 0, 0, 0.5], ["Cl", "6c", 0, 0, 0.098], ["Cl", "6c", 0, 0, 0.3007]], "relaxed_in": "r²SCAN+rVV10", "starting_structure": "a calculated one from the Alexandria database"}, "ground_state": {"method": "r²SCAN+rVV10", "program": "dft", "energy_above_hull_meV_per_atom": 38, "band_gap_eV": 2.43, "band_gap_with_spin_orbit_eV": 2.2, "magnetic_order": "none"}, "notes_on_the_results": {"notes": ["The remaining notes are on the crystal's structure and ground state.", "Another structure of this formula, one from the Materials Project in space group Cmmm, lies 34 meV per atom below the crystal."]}, "run_times": {"this_property": ["HSE06 single point with band energies, 2 runs (10 atoms): 14 s (25 k-points, bands at 5 k-points) and 16 s (16 k-points, bands at 1 k-point) on 16 vCPUs (Intel Xeon).", "HSE06+SOC single point with band energies (10 atoms, 16 k-points, bands at 1 k-point): 39 s on 16 vCPUs (AMD EPYC).", "Together these used 18 vCPU-minutes."]}}